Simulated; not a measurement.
{"material": "amorphous SiO₂/largely crystalline HfO₂ with an oxide layer of 75% Ca and 25% Sn", "family": "dipole layers between amorphous silica and largely crystalline hafnia", "design": {"dopant": "Sn", "codopant": "Ca", "share": 75}, "added_cations_1e14_per_cm2": {"Ca": 5.44, "Sn": 1.81}, "method": "Learned potentials made this structure. NEP89 quenched the two films, and PET-MAD relaxed them, and then, with every mass set to 25 u, melted the middle of the stack at 5000 K, held it at 3200 K for 4.5 ps, cooled it to 1400 K in 9 ps and then to 100 K, and relaxed it. r²SCAN at 500 eV (PAW, Γ point, dipole correction) then relaxed it for up to 12 steps, towards 0.12 eV/Å. Atoms tagged 0 stayed where the potentials put them, and those tagged 2 moved as one body. The undoped stacks' and crystalline oxides' values were calculated beforehand in the DFT code, with the same PAW files. A threshold shift is the vacuum step of a blank, which is the same stack with a layer of HfO₂, less this stack's.", "check_against_measurements": "This method missed its check: for six elements, differences between mean shifts were 0.32 V off, where 0.25 was allowed and predicting no change gives 0.44. That supports a large change's direction, and not its size. The other quantities are unchecked. No measured shift was compared for Ca. No measured shift was compared for Sn.", "limits": "There is no silicon channel, gate metal or fixed charge, and the layer was put at the interface by hand. The potentials have no explicit long-range electrostatics. PET-MAD's energies favour large dipoles more than r²SCAN's do, so it probably exaggerates differences between layers. The slab's free faces can set its gap. The melt's height is fixed by an assumed volume for each oxide, which the added thickness mostly repeats.", "note": "This is one small glass. Its step scatters from glass to glass by 0.6 to 1.2 V, depending on the layer, so only the mean of many is a prediction. A state's shares are as the DFT code divides it among the atoms, and another division would give other shares.", "zero_of_the_shifts": "The blank only adds HfO₂ to HfO₂, which should shift nothing, yet its vacuum step lies 0.26 ± 0.05 V from that of the stack with no layer, for an unknown cause. So the zero of these shifts is unsure by about that much, and those from the blank were mostly more negative than the measured ones.", "threshold_shift_of_all_cells_V": {"mean": -0.666, "standard_error": 0.08, "cells": 123, "mean_from_the_stack_with_no_layer": -0.394}, "left_out_of_the_mean_because": "the gap was under 0.2 eV", "r2SCAN": {"vacuum_step_hafnia_less_silica_eV": 0.485, "slab_gap_eV": 0.006, "highest_filled_state_shares": {"Si": 0.01, "O": 0.87, "Hf": 0.03, "Sn": 0.09, "Ca": 0.0}, "lowest_empty_state_shares": {"Si": 0.01, "O": 0.85, "Hf": 0.03, "Sn": 0.11, "Ca": 0.0}, "threshold_shift_V": -0.881, "largest_force_left_eV_per_angstrom": 0.063, "dopants": {"Ca": {"effective_coordination_number": 5.35, "oxygen_bond_angstrom": 2.393, "share_of_its_oxygens_on_Si": 0.62, "share_of_its_oxygens_on_Hf": 0.59}, "Sn": {"effective_coordination_number": 3.87, "oxygen_bond_angstrom": 2.05, "share_of_its_oxygens_on_Si": 0.88, "share_of_its_oxygens_on_Hf": 0.25}}, "Si_O_Si_bridges": 39, "oxygens_on_one_Si": 19, "O_O_bonds": 0}, "structure_from_the_learned_potentials": {"cell_angstrom": [10.5, 10.5, 30.0], "elements": "Si O O Si Si Si Si O O Si Si O Si O O O O O O Si O O Si O O O O Si O Si O Si O O O O O O Si O O O Si O Si O Si Si O Si O Si Si O O Si O O O O O O O Si O Si O O O O O O O O O O Hf O O O O O O Hf Hf O Hf Hf Hf Hf O Hf O O Hf Hf Hf O O O O O O Hf Hf O O O O O O O Hf O O Hf O O O O O Hf O Hf O O O O O O O Hf O Hf O Hf Hf O O O Hf O Hf Hf O Sn O O O Ca Ca Ca O O Sn O Ca Ca O Ca O O", "tags": "111001111100101010001101100110101000101010111000011100101001101101110101111211211211111112111211211121221121112122111221211122121221121121112211111111111111111111", "positions_angstrom": [[8.91, 2.101, 16.567], [3.078, 5.662, 12.298], [6.098, 7.903, 11.719], [3.596, 3.694, 6.681], [5.059, 10.08, 8.501], [7.681, 3.692, 14.355], [6.283, 6.226, 14.535], [8.293, 9.089, 11.026], [9.989, 8.983, 14.545], [0.462, 9.694, 13.439], [6.963, 6.134, 8.268], [6.933, 4.547, 8.559], [9.114, 10.493, 11.091], [4.485, 0.013, 5.291], [10.419, 2.493, 17.027], [4.47, 0.942, 7.805], [3.568, 8.162, 13.347], [0.477, 1.61, 7.948], [4.698, 9.013, 7.353], [1.615, 8.083, 7.14], [4.0, 1.641, 14.767], [4.797, 4.96, 10.48], [4.222, 6.594, 6.634], [8.65, 4.305, 13.219], [8.626, 3.9, 10.495], [10.227, 4.294, 7.29], [6.672, 10.283, 8.668], [2.326, 7.327, 12.627], [6.392, 2.702, 14.082], [5.058, 1.201, 6.288], [2.251, 3.988, 17.506], [3.952, 9.093, 5.889], [10.044, 0.03, 9.781], [4.401, 7.62, 5.353], [2.312, 8.982, 5.931], [0.42, 6.954, 7.068], [5.227, 6.677, 15.727], [8.428, 6.353, 7.566], [5.414, 3.986, 9.277], [5.656, 6.439, 7.376], [9.968, 0.073, 12.45], [4.059, 3.789, 8.229], [4.506, 4.947, 12.167], [6.102, 2.779, 10.136], [7.738, 2.57, 10.153], [4.502, 2.638, 5.837], [7.608, 0.792, 7.769], [0.862, 3.185, 7.765], [8.03, 2.126, 8.64], [7.441, 7.717, 10.894], [1.393, 6.553, 13.76], [9.42, 5.3, 10.772], [9.959, 5.845, 7.806], [2.048, 3.235, 6.665], [10.141, 5.951, 9.43], [10.395, 0.1, 8.202], [2.807, 7.645, 10.998], [1.39, 3.783, 9.192], [3.802, 5.15, 6.033], [4.304, 9.769, 9.825], [4.369, 3.371, 12.573], [8.996, 0.065, 7.34], [1.258, 4.015, 14.621], [4.764, 2.911, 14.092], [0.916, 9.347, 7.941], [1.306, 5.586, 15.086], [8.742, 0.498, 16.457], [4.301, 4.132, 15.03], [6.688, 1.162, 6.452], [8.743, 2.714, 15.087], [2.917, 7.122, 7.549], [8.153, 1.33, 11.121], [6.477, 8.054, 20.615], [6.981, 5.879, 18.746], [7.064, 9.861, 18.267], [6.774, 0.167, 24.709], [0.37, 3.955, 18.431], [5.355, 9.702, 15.642], [8.704, 5.943, 23.069], [3.596, 4.924, 19.917], [4.49, 9.69, 18.34], [9.968, 3.903, 22.328], [7.07, 4.937, 15.197], [9.139, 9.984, 18.286], [2.437, 6.852, 19.6], [8.774, 5.087, 20.418], [4.117, 5.107, 16.709], [7.751, 3.793, 19.184], [0.178, 2.191, 21.258], [5.301, 5.743, 23.579], [9.217, 7.498, 20.837], [5.647, 2.189, 21.597], [0.638, 10.128, 17.912], [3.614, 9.334, 23.537], [5.853, 9.886, 19.922], [10.285, 5.82, 21.725], [7.64, 7.521, 22.363], [3.828, 10.122, 20.722], [9.205, 8.091, 17.672], [9.141, 4.832, 17.896], [6.686, 4.744, 24.553], [1.517, 3.366, 20.02], [0.406, 7.444, 22.833], [5.534, 9.786, 23.519], [5.466, 5.997, 20.104], [0.583, 5.91, 19.36], [7.448, 2.61, 22.62], [6.324, 5.939, 21.916], [3.82, 2.31, 20.709], [3.751, 7.2, 21.15], [2.026, 2.406, 22.454], [2.472, 8.173, 18.105], [2.778, 0.478, 22.282], [6.099, 7.814, 23.689], [10.43, 6.113, 15.71], [8.888, 6.556, 18.944], [6.103, 3.964, 20.292], [6.419, 0.199, 21.902], [4.66, 4.03, 22.556], [9.211, 10.148, 20.178], [3.547, 6.475, 24.081], [2.918, 3.958, 21.692], [2.51, 6.118, 16.048], [4.271, 8.333, 16.889], [8.582, 9.2, 22.98], [9.926, 0.735, 22.424], [1.078, 8.522, 12.487], [8.938, 2.33, 24.658], [4.364, 6.605, 18.258], [1.874, 5.569, 22.047], [4.494, 1.221, 23.106], [2.33, 10.067, 19.064], [1.379, 8.383, 20.346], [8.216, 0.859, 23.54], [4.916, 3.508, 17.678], [10.277, 9.242, 21.646], [8.34, 3.986, 23.754], [9.53, 2.714, 19.626], [1.371, 0.654, 20.551], [6.078, 1.424, 19.708], [2.497, 7.602, 22.837], [1.492, 9.533, 22.585], [3.738, 10.136, 14.338], [3.445, 2.943, 18.864], [1.632, 0.16, 14.067], [4.38, 8.827, 11.515], [5.626, 5.648, 13.118], [7.668, 2.575, 17.501], [4.626, 10.42, 12.608], [0.78, 8.228, 16.444], [1.863, 2.056, 15.882], [5.792, 1.089, 17.309], [7.367, 7.372, 14.282], [8.444, 6.493, 11.387], [0.086, 3.314, 12.924], [2.934, 1.271, 17.953], [7.723, 9.306, 15.267], [9.495, 6.738, 13.679], [6.952, 7.248, 9.424], [2.133, 5.515, 10.125], [0.177, 5.145, 11.762], [2.835, 9.027, 15.789]]}, "structure_after_r2SCAN": {"cell_angstrom": [10.5, 10.5, 30.0], "elements": "Si O O Si Si Si Si O O Si Si O Si O O O O O O Si O O Si O O O O Si O Si O Si O O O O O O Si O O O Si O Si O Si Si O Si O Si Si O O Si O O O O O O O Si O Si O O O O O O O O O O Hf O O O O O O Hf Hf O Hf Hf Hf Hf O Hf O O Hf Hf Hf O O O O O O Hf Hf O O O O O O O Hf O O Hf O O O O O Hf O Hf O O O O O O O Hf O Hf O Hf Hf O O O Hf O Hf Hf O Sn O O O Ca Ca Ca O O Sn O Ca Ca O Ca O O", "tags": "111001111100101010001101100110101000101010111000011100101001101101110101111211211211111112111211211121221121112122111221211122121221121121112211111111111111111111", "positions_angstrom": [[8.694, 1.584, 16.62], [2.954, 5.472, 12.231], [6.082, 7.788, 11.792], [3.596, 3.694, 6.681], [5.059, 10.08, 8.501], [7.528, 3.277, 14.391], [6.147, 5.868, 14.638], [8.234, 9.031, 10.998], [9.782, 8.688, 14.461], [0.333, 9.406, 13.438], [6.963, 6.134, 8.268], [6.933, 4.547, 8.559], [9.089, 10.41, 11.078], [4.485, 0.013, 5.291], [10.207, 1.984, 17.07], [4.47, 0.942, 7.805], [3.499, 7.926, 13.372], [0.477, 1.61, 7.948], [4.698, 9.013, 7.353], [1.615, 8.083, 7.14], [3.8, 1.327, 14.736], [4.759, 4.842, 10.517], [4.222, 6.594, 6.634], [8.553, 3.908, 13.3], [8.599, 3.852, 10.505], [10.227, 4.294, 7.29], [6.672, 10.283, 8.668], [2.264, 7.097, 12.647], [6.218, 2.365, 13.993], [5.058, 1.201, 6.288], [2.048, 3.48, 17.586], [3.952, 9.093, 5.889], [10.03, -0.008, 9.778], [4.401, 7.62, 5.353], [2.312, 8.982, 5.931], [0.42, 6.954, 7.068], [5.082, 6.254, 15.846], [8.428, 6.353, 7.566], [5.427, 3.948, 9.281], [5.656, 6.439, 7.376], [9.934, -0.102, 12.451], [4.059, 3.789, 8.229], [4.382, 4.727, 12.196], [6.098, 2.725, 10.124], [7.733, 2.513, 10.164], [4.502, 2.638, 5.837], [7.608, 0.792, 7.769], [0.862, 3.185, 7.765], [8.03, 2.126, 8.64], [7.403, 7.645, 10.923], [1.386, 6.324, 13.851], [9.399, 5.246, 10.763], [9.959, 5.845, 7.806], [2.048, 3.235, 6.665], [10.129, 5.91, 9.444], [10.395, 0.1, 8.202], [2.797, 7.528, 11.011], [1.39, 3.783, 9.192], [3.802, 5.15, 6.033], [4.367, 9.695, 9.854], [4.187, 3.15, 12.569], [8.996, 0.065, 7.34], [1.105, 3.718, 14.602], [4.59, 2.588, 14.067], [0.916, 9.347, 7.941], [1.197, 5.291, 15.105], [8.505, -0.025, 16.521], [4.186, 3.777, 15.073], [6.688, 1.162, 6.452], [8.486, 2.215, 15.149], [2.917, 7.122, 7.549], [8.153, 1.269, 11.128], [6.211, 7.465, 20.735], [6.802, 5.318, 18.888], [6.868, 9.312, 18.438], [6.546, -0.434, 24.824], [0.167, 3.388, 18.546], [5.17, 9.32, 15.743], [8.476, 5.342, 23.184], [3.369, 4.386, 20.02], [4.299, 9.165, 18.444], [9.74, 3.302, 22.442], [6.933, 4.539, 15.221], [8.92, 9.446, 18.365], [2.234, 6.289, 19.671], [8.601, 4.484, 20.509], [3.96, 4.635, 16.805], [7.527, 3.233, 19.268], [-0.056, 1.604, 21.369], [5.073, 5.142, 23.693], [8.981, 6.9, 20.958], [5.423, 1.633, 21.715], [0.432, 9.661, 18.015], [3.386, 8.734, 23.652], [5.636, 9.314, 20.059], [10.068, 5.213, 21.859], [7.412, 6.92, 22.478], [3.612, 9.559, 20.83], [9.116, 7.559, 17.848], [8.961, 4.284, 17.987], [6.458, 4.144, 24.668], [1.298, 2.78, 20.132], [0.178, 6.843, 22.948], [5.306, 9.185, 23.633], [5.256, 5.446, 20.205], [0.39, 5.347, 19.453], [7.22, 2.009, 22.734], [6.098, 5.345, 22.021], [3.61, 1.762, 20.789], [3.508, 6.634, 21.266], [1.798, 1.805, 22.568], [2.237, 7.674, 18.206], [2.55, -0.123, 22.396], [5.871, 7.213, 23.804], [10.29, 5.79, 15.686], [8.731, 5.999, 19.037], [5.893, 3.4, 20.412], [6.191, -0.402, 22.016], [4.432, 3.429, 22.67], [9.039, 9.581, 20.268], [3.319, 5.874, 24.196], [2.684, 3.36, 21.806], [2.365, 5.679, 16.166], [4.07, 7.861, 16.957], [8.354, 8.6, 23.095], [9.698, 0.134, 22.539], [0.975, 8.237, 12.492], [8.71, 1.729, 24.773], [4.158, 6.11, 18.366], [1.646, 4.968, 22.161], [4.266, 0.62, 23.22], [2.134, 9.57, 19.143], [1.17, 7.807, 20.487], [7.988, 0.258, 23.654], [4.727, 3.013, 17.763], [10.025, 8.654, 21.766], [8.112, 3.385, 23.869], [9.302, 2.138, 19.723], [1.16, 0.061, 20.683], [5.881, 0.872, 19.828], [2.269, 7.001, 22.951], [1.264, 8.932, 22.7], [3.603, 9.78, 14.435], [3.25, 2.446, 18.95], [1.494, -0.187, 14.154], [4.349, 8.698, 11.534], [5.472, 5.4, 13.187], [7.47, 2.042, 17.585], [4.592, 10.188, 12.746], [0.588, 7.875, 16.481], [1.684, 1.673, 15.922], [5.595, 0.558, 17.472], [7.222, 7.025, 14.397], [8.406, 6.414, 11.4], [-0.008, 3.184, 12.883], [2.753, 0.759, 18.055], [7.446, 9.131, 14.954], [9.355, 6.466, 13.734], [6.912, 7.213, 9.446], [2.354, 5.518, 9.937], [0.05, 5.026, 11.862], [2.664, 8.632, 15.871]]}, "run_times": ["melt and quench of 2 cells with the learned potential PET-MAD, 64 runs (162 atoms): 1,901 to 6,134 s each on 4 vCPUs (AMD EPYC, Intel Xeon).", "r²SCAN relaxation, 128 runs (162 atoms): 123 to 1,045 s each on 16 vCPUs (AMD EPYC, Intel Xeon).", "HSE06 single point, 4 runs (162 atoms): 644 to 1,051 s each on 16 vCPUs (Intel Xeon)."]}